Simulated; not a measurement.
{"formula": "Tl3Pu2HfSe6", "space_group": "C2/m", "property": "band gap", "method": {"name": "HSE06, without phonons or spin–orbit coupling", "program": "dft", "known_error": "We have no test on such magnets, and in our tests on four magnetic dioxides of actinides HSE06 missed the measured gap by 0.3 eV on average."}, "notes": ["The least direct gap is taken within one spin.", "Spin–orbit coupling, which is left out, may narrow or close this gap.", "In our tests on 202 insulators with thallium, it took 0.15 eV off the gap in the median, and up to 1.0.", "HSE06's band edges were sought on its k-mesh, at points where the ground state's bands lie at or near their edges, and where its own levels pointed to a narrower gap. So a place that symmetry doesn't fix is usually taken from those bands, and is only rough.", "HSE06 with spin–orbit coupling isn't set up here for magnets.", "Coordinates of k are in the reciprocal axes of the conventional cell.", "The remaining notes are on the crystal's structure and ground state.", "A partly filled 5f shell has several states in r²SCAN, and a calculation can end in one that is up to 0.1 eV per atom above the lowest, with another gap and another ranking of the magnetic orders. In our tests, r²SCAN's volumes for metals with moments on plutonium ran from 6% too small to 10% too large.", "The ground state's moments on plutonium are the spins alone, without the orbital moments that spin–orbit coupling brings. The real moments on plutonium, and their order, may be quite different, and in many such metals they vanish.", "DFT can miss strong correlation in the 5f bands of plutonium, so the real states at the Fermi level may be quite different.", "r²SCAN+rVV10 can give a metal moments that are too large, or that the real one lacks, and can choose the wrong order."], "caution": "The crystal's structure or ground state is in some doubt; see the notes after the results.", "structure": {"cell": {"a": 7.168, "b": 12.445, "c": 7.993, "beta": 107.4}, "sites": [["Tl", "2a", 0, 0, 0], ["Tl", "4g", 0, 0.3263, 0], ["Pu", "4h", 0, 0.1651, 0.5], ["Hf", "2d", 0, 0.5, 0.5], ["Se", "4i", 0.263, 0, 0.7115], ["Se", "8j", 0.2214, 0.3462, 0.7024]], "relaxed_in": "r²SCAN+rVV10", "starting_structure": "a calculated one from the Alexandria database"}, "values": {"band_gap_eV": 0.37, "gap_type": "indirect", "valence_top_at": "Γ", "conduction_bottom_at": "near k = (0.67, 0.01, −0.41)", "least_direct_gap_eV": 0.46, "least_direct_gap_at": "near k = (0.67, 0.01, −0.41)", "band_gap_with_spin_orbit_eV": null}, "ground_state": {"method": "r²SCAN+rVV10", "program": "dft", "energy_above_hull_meV_per_atom": 31, "band_gap_eV": 0.0, "band_gap_with_spin_orbit_eV": 0.0, "magnetic_order": "ferromagnetic", "kind_of_order_is_decided_in_this_method": false}, "notes_on_the_results": {"notes": ["Both edges belong to the majority spin.", "The remaining notes are on the crystal's structure and ground state.", "The magnetic order is undecided, since the lowest states are too close to rank with confidence."]}, "run_times": {"this_property": ["HSE06 single point with band energies, with its SCF unconverged, 2 runs (12 atoms, 48 k-points, bands at 14 k-points, spin-polarised): 3.3 to 9.2 min each on 16 vCPUs (Intel Xeon).", "PBEsol+U single point, 2 runs (12 atoms, 8 k-points, spin-polarised): 32 to 46 s each on 4 vCPUs (Intel Xeon).", "PBEsol+U search for the lowest filling of the orbitals (12 atoms, 8 k-points, spin-polarised, light settings): 8.3 min on 4 vCPUs (Intel Xeon).", "HSE06 single point with band energies, 3 runs (12 atoms, 48 k-points, spin-polarised): from 55 min (bands at 17 k-points) to 64 min (bands at 14 k-points) on 32 vCPUs (Intel Xeon), summing to 3.0 h.", "Together these used 99 vCPU-hours."]}}